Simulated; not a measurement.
{"formula": "ZrBe5", "space_group": "P6/mmm", "property": "plasma frequency and Fermi velocity", "method": {"name": "r²SCAN", "program": "The DFT code and BoltzTraP2 26.3.1", "known_error": "In our tests on 28 metals, its plasma frequencies missed the measured ones by 13% in the median and were mostly too high, most of all in the magnets Fe and FeSn, at 1.7 and 2.6 times the measured."}, "notes": ["BoltzTraP2 interpolated the bands from 270 irreducible k-points. The sums over the Fermi surface are at 300 K, without spin–orbit coupling. The plasma frequency is Drude's, unscreened. All electrons are taken to have one mean free path λ, which isn't calculated. Correlations that make electrons heavier are left out."], "structure": {"cell": {"a": 4.566, "c": 3.456}, "sites": [["Zr", "1a", 0, 0, 0], ["Be", "2c", "1/3", "2/3", 0], ["Be", "3g", 0.5, 0, 0.5]], "relaxed_in": "r²SCAN", "starting_structure": "a calculated one from the Materials Project"}, "values": {"plasma_frequency_eV": 3.58, "rms_fermi_velocity_1e5_m_per_s": 4.27, "resistivity_times_mean_free_path_1e-16_ohm_m2": 19.6, "lowest_plasma_frequency_eV": 3.5, "highest_plasma_frequency_eV": 3.62, "resistivity_times_mean_free_path_along_best_axis_1e-16_ohm_m2": 19.0, "resistivity_times_mean_free_path_along_worst_axis_1e-16_ohm_m2": 20.7}, "ground_state": {"method": "r²SCAN", "program": "dft", "energy_above_hull_meV_per_atom": 0, "magnetic_order": "none"}, "notes_on_the_results": {"notes": ["The plasma frequency is 3.62 eV in the ab plane and 3.50 along c, with a root mean square of 3.58. On their own k-mesh, these sums have 0.28 states per eV and atom at the Fermi level.", "The resistivity times λ is 19.0 × 10⁻¹⁶ Ω m² in the ab plane and 20.7 along c, with a harmonic mean of 19.6."]}, "run_times": {"this_property": ["r²SCAN single point with band energies, 3 runs (6 atoms, 891 k-points): from 7 s (bands at 112 k-points) to 8 s (bands at 320 k-points) on 4 vCPUs (AMD EPYC), summing to 22 s.", "BoltzTraP2, band interpolation and Boltzmann transport, 2 runs (6 atoms): 7 s (3 bands, 112 irreducible k-points) and 9 s (4 bands, 270 irreducible k-points) on 4 vCPUs (Intel Xeon).", "Together these used 2.5 vCPU-minutes."]}}